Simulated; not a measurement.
{"formula": "Cs2KMn(CN)6", "space_group": "P2_1/c", "property": "relaxed structure and formation energy", "method": {"name": "r²SCAN", "program": "dft", "known_error": "On compounds other than oxides and halides in our tests, it missed measured formation enthalpies by 0.06 eV per atom and volumes by 1.6% on average. Its competing phases and elements may have used one too. Put on one zero, their energies agreed within 0.13 meV per atom in nine of ten, but about one magnetic run in fifty ended in another state."}, "notes": ["The hull is built from a list of measured and predicted phases of these elements, in the same method. Most of those were relaxed by a learned potential and then loosely by DFT, which in a few left the potential's cell as it was.", "In our tests the cohesive energies of 22 transition metals missed by 0.4 eV per atom on average, and a compound carries its elements' errors in proportion.", "A label such as C1 counts that element's sites, in the structure's order.", "Our list of phases has no other structure of this formula, so none was compared.", "r²SCAN can choose the wrong magnetic order, or give one to a crystal that really has none."], "caution": "Some of these results are doubtful; see the notes after them.", "structure": {"cell": {"a": 7.67, "b": 8.234, "c": 13.417, "beta": 123.38}, "sites": [["Cs", "4e", 0.2164, 0.0755, 0.7438], ["K", "2a", 0, 0, 0], ["Mn", "2d", 0.5, 0, 0.5], ["C", "4e", 0.2581, 0.1283, 0.4673], ["C", "4e", 0.3299, 0.7002, 0.9554], ["C", "4e", 0.4082, 0.0228, 0.3317], ["N", "4e", 0.1121, 0.2033, 0.4454], ["N", "4e", 0.2263, 0.6838, 0.4273], ["N", "4e", 0.3546, 0.0395, 0.2325]], "relaxed_in": "r²SCAN", "before_relaxation": {"source": "a measured one from the Crystallography Open Database", "space_group": "P2_1/c", "cell": {"a": 7.614, "b": 8.227, "c": 13.334, "beta": 123.86}, "sites": [["Cs", "4e", 0.2203, 0.0781, 0.7473], ["K", "2a", 0, 0, 0], ["Mn", "2d", 0.5, 0, 0.5], ["C", "4e", 0.2509, 0.1296, 0.465], ["C", "4e", 0.3293, 0.7038, 0.9554], ["C", "4e", 0.4103, 0.0261, 0.3294], ["N", "4e", 0.1033, 0.2045, 0.4421], ["N", "4e", 0.227, 0.6792, 0.4279], ["N", "4e", 0.36, 0.0455, 0.2302]]}}, "values": {"formation_energy_eV_per_atom": -0.215, "energy_above_hull_meV_per_atom": 135, "cohesive_energy_eV_per_atom": 5.21, "band_gap_eV": 0.78, "gap_is_direct": false, "least_direct_gap_eV": 0.8, "density_g_per_cm3": 2.42, "volume_Å3_per_atom": 22.11, "magnetic_order": "ferromagnetic", "kind_of_order_is_decided_in_this_method": false, "net_moment_μB_per_formula_unit": 2.0, "dimensions_of_bonding": 3, "is_polar": false, "nearest_neighbours_Å": {"C–N": 1.16, "Mn–C": 1.96, "K–N": 2.81, "Cs–N": 3.23}, "neighbours": {"Cs": "7 N at 3.23 to 3.77 Å [1 more N at 4.22 Å]", "K": "6 N (2 at 2.81, 2 at 2.82 and 2 at 2.85 Å) [KN₆ octahedron, angles 87 to 93°]", "Mn": "6 C (2 at 1.96, 2 at 1.97 and 2 at 1.98 Å) [MnC₆ octahedron]", "C1, C2 and C3": "1 N at 1.16 to 1.17 Å and 1 Mn at 1.96 to 1.98 Å (N–C–Mn 179°)", "N1": "1 C at 1.17 Å, 1 K at 2.82 Å and 3 Cs (1 at 3.32, 1 at 3.70 and 1 at 3.77 Å)", "N2 and N3": "1 C at 1.16 Å, 1 K at 2.81 to 2.85 Å and 2 Cs at 3.23 to 3.49 Å"}, "shortest_distances_of_other_pairs_Å": {"Cs–C": 3.55}, "lowest_mixture_of_other_formulas": [{"formula": "MnCN2", "space_group": "P6_3/mmc", "share_of_atoms": 0.25, "formation_energy_eV_per_atom": -0.31, "structure_is_from": "our own calculations"}, {"formula": "Cs2CN2", "space_group": "C2/m", "share_of_atoms": 0.234, "formation_energy_eV_per_atom": -0.566, "structure_is_from": "the Materials Project"}, {"formula": "CsC2N3", "space_group": "P1", "share_of_atoms": 0.188, "formation_energy_eV_per_atom": -0.25, "structure_is_from": "our own calculations"}, {"formula": "C", "share_of_atoms": 0.172}, {"formula": "K2CN2", "space_group": "C2/m", "share_of_atoms": 0.156, "formation_energy_eV_per_atom": -0.598, "structure_is_from": "the Materials Project"}], "energy_above_that_mixture_meV_per_atom": 135}, "measured": ["Measured at 10 K: a = 7.614 Å, b = 8.227 Å, c = 13.334 Å and β = 123.86° (Figgis et al., Acta Crystallographica C, 2000; COD 2011087). The relaxed volume is 2.0% larger. In the measured cell, the relaxed fractional coordinates put every atom within 0.08 Å of its measured place.", "Measured: volume 21.67 Å³/atom (85 K, diffraction).", "Measured: volume 21.67 Å³/atom (10 K, diffraction).", "Measured: volume 22.13 Å³/atom (293 K, diffraction)."], "notes_on_the_results": {"notes": ["DFT reaches this structure both by itself and after a learned potential has taken the relaxation's first steps. No distortion of lower symmetry was looked for, except any that an order of spins or orbitals brings, so the crystal may be unstable against one.", "The formation energy is relative to bcc Cs, bcc K, antiferromagnetic δ-Mn (lower in r²SCAN than its usual form), graphite and N₂ molecules.", "The MnCN₂ in the mixture lies 6 meV per atom below a measured form, which is in space group R-3m (COD 1100721).", "The relaxed crystal is itself among the listed phases, one from the Materials Project, and the Materials Project or the COD lists a sample in its space group.", "The magnetic order is undecided, since the lowest states are too close to rank with confidence. The spins lie 7.7 Å or more apart and hardly couple, so they would be paramagnetic at all but the lowest temperatures.", "The band gap is indirect, from the zone-boundary point k = (0, 0.5, 0.5) to Γ. Both edges of the gap belong to the minority spin. The least direct gap within one spin lies at Γ. Here k is in the reciprocal axes of the conventional cell.", "Without a U, the gap in r²SCAN of a compound with moments on an open d shell can be several times too narrow."]}, "run_times": {"relaxation_and_ground_state": ["The learned potential PET-OMat, first guess at the structure, which DFT may not use (32 atoms): 14 s on 4 vCPUs (AMD EPYC).", "r²SCAN single point, 18 runs: from 9 s (32 atoms, 36 k-points, light settings) to 3.1 min (64 atoms, 36 k-points, spin-polarised) on 16 vCPUs (AMD EPYC), summing to 14 min.", "r²SCAN relaxation, 2 runs (32 atoms, spin-polarised): 31 s (18 k-points, 4 steps) and 72 s (30 k-points, 6 steps) on 16 vCPUs (AMD EPYC).", "r²SCAN single point with band energies, 2 runs (32 atoms, 72 k-points, spin-polarised): 48 s (bands at 38 k-points) and 88 s (bands at 92 k-points) on 16 vCPUs (AMD EPYC).", "Together these used 4.9 vCPU-hours."]}}